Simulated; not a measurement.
{"formula": "BiPdO3", "space_group": "P2_1/m", "property": "band gap", "method": {"name": "HSE06, without phonons or spin–orbit coupling, but for the values that name the coupling", "program": "dft", "known_error": "We have no test on such crystals, and in our tests on nine compounds of Pd, Pt or Ir without moments, none an oxide, fluoride or chloride, HSE06 missed the measured gap by 0.3 eV on average, either way."}, "notes": ["HSE06's band edges were sought on its k-mesh, at points where the ground state's bands lie at or near their edges, and where its own levels pointed to a narrower gap. So a place that symmetry doesn't fix is usually taken from those bands, and is only rough.", "The change that spin–orbit coupling makes to the gap is from HSE06 made self-consistent with it.", "Coordinates of k are in the reciprocal axes of the conventional cell."], "caution": "The crystal's structure or ground state is in some doubt; see the notes after the results.", "values": {"band_gap_eV": 1.42, "gap_type": "indirect, but nearly direct", "valence_top_at": "near k = (0.5, 0.17, −0.5)", "conduction_bottom_at": "zone-boundary point k = (0.5, 0, −0.5)", "least_direct_gap_eV": 1.43, "least_direct_gap_at": "zone-boundary point k = (0.5, 0, −0.5)", "band_gap_with_spin_orbit_eV": 1.36, "least_direct_gap_with_spin_orbit_eV": 1.37}, "structure": {"cell": {"a": 5.793, "b": 7.367, "c": 6.284, "beta": 105.39}, "sites": [["Bi", "2e", 0.0036, 0.25, 0.5477], ["Bi", "2e", 0.539, 0.25, 0.0552], ["Pd", "2a", 0, 0, 0], ["Pd", "2d", 0.5, 0, 0.5], ["O", "2e", 0.1091, 0.25, 0.9529], ["O", "2e", 0.3515, 0.25, 0.4987], ["O", "4f", 0.1235, 0.5503, 0.7357], ["O", "4f", 0.3488, 0.5362, 0.1709]], "relaxed_in": "r²SCAN", "starting_structure": "a calculated one from the Alexandria database"}, "ground_state": {"method": "r²SCAN", "program": "dft", "energy_above_hull_meV_per_atom": 49, "band_gap_eV": 0.64, "band_gap_with_spin_orbit_eV": 0.62, "magnetic_order": "none"}, "notes_on_the_results": {"notes": ["At their nearest, the two edges' k-points lie 0.14 Å⁻¹ apart.", "The coupling changes the ground state's gap by at most a third, and on average narrows its direct gaps by under a third of the least one, so the bands are taken not to be inverted by it.", "The remaining notes are on the crystal's structure and ground state.", "Only estimates put some other structures of this formula higher, so one may still be lower. They rest partly on stored DFT results in the DFT code's r²SCAN+rVV10, shifted by a fit to the scale of the DFT code's r²SCAN, and partly on a structure that a learned potential relaxed, and DFT didn't."]}, "run_times": {"this_property": ["HSE06 single point with band energies, 3 runs (20 atoms): from 25 s (24 k-points, bands at 7 k-points) to 45 s (60 k-points, bands at 9 k-points) on 16 vCPUs (AMD EPYC), summing to 97 s.", "HSE06+SOC single point with band energies (20 atoms, 36 k-points, bands at 3 k-points): 2.4 min on 32 vCPUs (AMD EPYC).", "Together these used 1.7 vCPU-hours."]}}